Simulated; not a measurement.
{"formula": "NaMo3O4(PO4)3", "space_group": "P-1", "property": "relaxed structure and formation energy", "method": {"name": "r²SCAN+U (U = 2.7 eV on Mo)", "program": "dft", "known_error": "On oxides and halides with a U in our tests, it missed measured formation enthalpies by 0.03 eV per atom and volumes by 1% on average. Its competing phases and elements may have used any of our builds. Put on one zero, their energies agreed within 0.13 meV per atom in nine of ten, but about one magnetic run in fifty ended in another state."}, "notes": ["The hull is built from a list of measured and predicted phases of these elements, in the same method. Most of those were relaxed by a learned potential and then loosely by DFT, which in a few left the potential's cell as it was.", "The energies of the metals with a U, and of O₂, F₂ and Cl₂, each have a shift that is fitted to measured formation enthalpies.", "A label such as Mo1 counts that element's sites, in the structure's order.", "The formation energy is relative to bcc Na, Mo's fitted energy, black P (measured enthalpies usually start from red P or else from white P, which lies higher) and O₂'s fitted energy.", "Our list of phases has no other structure of this formula, so none was compared.", "The gap in r²SCAN+U may be too narrow, but a U on Mo or W can also open a gap in a crystal that is really a metal.", "r²SCAN+U can choose the wrong magnetic order, or give one to a crystal that really has none.", "A U can give moments to a compound with one d electron that really has none, as it does the metal SrVO₃, and VO₂, whose ions really pair."], "caution": "Some of these results are doubtful; see the notes after them.", "values": {"formation_energy_eV_per_atom": -2.252, "energy_above_hull_meV_per_atom": 3, "band_gap_eV": 1.75, "gap_is_direct": false, "least_direct_gap_eV": 1.84, "density_g_per_cm3": 3.64, "volume_Å3_per_atom": 13.08, "magnetic_order": "ferrimagnetic", "kind_of_order_is_decided_in_this_method": true, "net_moment_μB_per_formula_unit": 0.0, "dimensions_of_bonding": 3, "is_polar": false, "nearest_neighbours_Å": {"P–O": 1.52, "Mo–O": 1.67, "Na–O": 2.35}, "neighbours": {"Na": "9 O at 2.35 to 3.07 Å [1 more O at 3.45 Å]", "Mo1": "6 O (1 at 1.67, 4 at 1.98 to 2.02 and 1 at 2.34 Å) [MoO₆ octahedron, uneven bonds, angles 78 to 103°]", "Mo2": "6 O (1 at 1.67 and 5 at 2.00 to 2.20 Å) [MoO₆ octahedron, uneven bonds, angles 77 to 102°]", "Mo3": "5 O (2 at 1.67 to 1.72 and 3 at 1.99 to 2.04 Å, the nearest two 107° apart)", "P1, P2 and P3": "4 O at 1.52 to 1.57 Å", "O1, O8, O9 and O16": "1 P at 1.52 to 1.57 Å, 1 Mo at 1.99 to 2.20 Å and 1 Na at 2.35 to 2.47 Å", "O2, O4, O6, O11 and O14": "1 P at 1.52 to 1.53 Å and 1 Mo at 1.98 to 2.02 Å (P–O–Mo 140 to 165°)", "O3 and O10": "1 Mo at 1.67 Å and 1 Na at 2.48 to 2.77 Å", "O5, O7 and O12": "1 P at 1.53 to 1.55 Å, 1 Mo at 2.02 to 2.06 Å (P–O–Mo 128 to 136°) and 1 Na at 2.88 to 3.07 Å", "O13": "2 Mo at 1.72 and 2.34 Å (145° apart)", "O15": "1 Mo at 1.67 Å"}, "shortest_distances_of_other_pairs_Å": {"Na–P": 3.29, "Na–Mo": 3.38, "Mo–Mo": 3.89}, "lowest_mixture_of_other_formulas": [{"formula": "MoO(PO4)", "space_group": "P4/n", "share_of_atoms": 0.609, "formation_energy_eV_per_atom": -2.251, "structure_is_from": "the Materials Project"}, {"formula": "NaMoO2(PO4)", "space_group": "P2_1/c", "share_of_atoms": 0.391, "formation_energy_eV_per_atom": -2.261, "structure_is_from": "the Materials Project"}], "energy_above_that_mixture_meV_per_atom": 3}, "measured": ["Measured at an unlisted temperature: a = 6.402 Å, b = 7.610 Å, c = 12.739 Å, α = 80.03°, β = 79.04° and γ = 83.52° (Costentin et al., Journal of Solid State Chemistry, 1991; COD 1001730). The relaxed volume is 0.6% larger. In the measured cell, the relaxed fractional coordinates put every atom within 0.21 Å of its measured place.", "Measured: volume 13.00 Å³/atom (diffraction)."], "structure": {"cell": {"a": 6.421, "b": 7.596, "c": 12.842, "alpha": 79.6, "beta": 78.93, "gamma": 82.52}, "sites": [["Na", "2i", 0.0909, 0.3117, 0.3252], ["Mo", "2i", 0.0863, 0.2536, 0.8375], ["Mo", "2i", 0.2966, 0.7871, 0.4613], ["Mo", "2i", 0.4372, 0.7956, 0.8542], ["P", "2i", 0.0769, 0.1613, 0.1021], ["P", "2i", 0.1892, 0.1484, 0.5795], ["P", "2i", 0.4399, 0.5141, 0.6839], ["O", "2i", 0.0197, 0.248, 0.5138], ["O", "2i", 0.0811, 0.9603, 0.101], ["O", "2i", 0.1029, 0.5773, 0.1806], ["O", "2i", 0.1226, 0.2656, 0.9885], ["O", "2i", 0.1372, 0.7648, 0.835], ["O", "2i", 0.1209, 0.1739, 0.6964], ["O", "2i", 0.2116, 0.9455, 0.5797], ["O", "2i", 0.2497, 0.1933, 0.1641], ["O", "2i", 0.2789, 0.5912, 0.6105], ["O", "2i", 0.2935, 0.9669, 0.3645], ["O", "2i", 0.3418, 0.3891, 0.7837], ["O", "2i", 0.3584, 0.5821, 0.3756], ["O", "2i", 0.3602, 0.0206, 0.8576], ["O", "2i", 0.3957, 0.231, 0.5264], ["O", "2i", 0.4037, 0.6901, 0.9809], ["O", "2i", 0.4791, 0.332, 0.2726]], "relaxed_in": "r²SCAN+U (U = 2.7 eV on Mo)", "before_relaxation": {"source": "a measured one from the Crystallography Open Database", "space_group": "P-1", "cell": {"a": 6.402, "b": 7.61, "c": 12.739, "alpha": 80.03, "beta": 79.04, "gamma": 83.52}, "sites": [["Na", "2i", 0.0981, 0.3333, 0.3316], ["Mo", "2i", 0.0905, 0.2487, 0.8375], ["Mo", "2i", 0.2962, 0.7846, 0.4589], ["Mo", "2i", 0.4413, 0.7938, 0.8572], ["P", "2i", 0.0726, 0.1656, 0.1026], ["P", "2i", 0.1923, 0.1457, 0.579], ["P", "2i", 0.4355, 0.5182, 0.6834], ["O", "2i", 0.0179, 0.2567, 0.522], ["O", "2i", 0.0772, 0.9652, 0.1015], ["O", "2i", 0.1057, 0.5952, 0.1821], ["O", "2i", 0.123, 0.2671, 0.988], ["O", "2i", 0.1425, 0.7616, 0.837], ["O", "2i", 0.1458, 0.1592, 0.6988], ["O", "2i", 0.1961, 0.9475, 0.5722], ["O", "2i", 0.2413, 0.2028, 0.1665], ["O", "2i", 0.2731, 0.5906, 0.6108], ["O", "2i", 0.3078, 0.9502, 0.3549], ["O", "2i", 0.3397, 0.3936, 0.784], ["O", "2i", 0.3634, 0.5751, 0.3776], ["O", "2i", 0.3734, 0.0145, 0.8656], ["O", "2i", 0.3998, 0.2238, 0.5216], ["O", "2i", 0.4128, 0.687, 0.9837], ["O", "2i", 0.4794, 0.3298, 0.2735]]}}, "notes_on_the_results": {"notes": ["DFT reaches this structure both by itself and after a learned potential has taken the relaxation's first steps. No distortion of lower symmetry was looked for, except any that an order of spins or orbitals brings, so the crystal may be unstable against one.", "Through its 9 O, Na shares a face with 1 Mo, edges with 1 Mo and 2 P, and corners with 4 Mo and 3 P. Through its 6 O, Mo1 shares corners with 1 Na, 1 Mo (Mo–O–Mo 145°) and 4 P. Through its 6 O, Mo2 shares a face with 1 Na, and corners with 2 Na and 5 P. Through its 5 O, Mo3 shares an edge with 1 Na, and corners with 1 Na, 1 Mo (Mo–O–Mo 145°) and 3 P. Through its 4 O, P1 shares an edge with 1 Na, and corners with 4 Mo. Through its 4 O, P2 shares corners with 2 Na and 4 Mo. Through its 4 O, P3 shares an edge with 1 Na, and corners with 1 Na and 4 Mo.", "The relaxed crystal is itself among the listed phases, one from the Materials Project, and the Materials Project or the COD lists a sample in its space group.", "Its opposed Mo moments are equal, as in an antiferromagnet, and it counts as ferrimagnetic only because no symmetry relates their sites.", "Occupations of the d shells' natural orbitals, out of 1 for each spin, with U = 2.7 eV on Mo: Mo1, majority 0.97, 0.41, 0.37 × 2, 0.31 and minority 0.38, 0.32, 0.31, 0.30, 0.16; Mo2, majority 0.98, 0.42, 0.36, 0.35, 0.32 and minority 0.39, 0.33, 0.30, 0.29, 0.16; Mo3, 0.43, 0.42, 0.38, 0.37, 0.32 in both spins.", "The electrons with a U may settle in several states, and this is the lowest that a search found in this cell.", "The band gap runs from the top of the valence bands at the zone-boundary point k = (0, 0.5, 0) in the spin of the negative moments to the bottom of the conduction bands at the zone-boundary point k = (0.5, 0, 0.5) in the other. The least direct gap within one spin lies at the zone-boundary point k = (0.5, 0, 0). Here k is in the reciprocal axes of the conventional cell."]}, "run_times": {"relaxation_and_ground_state": ["The learned potential PET-MAD, first guess at the structure, which DFT may not use (46 atoms): 25 s on 4 vCPUs (AMD EPYC).", "r²SCAN+U single point, 52 runs: from 10 s (46 atoms, 18 k-points, light settings) to 3.0 min (92 atoms, 48 k-points, spin-polarised) on 16 vCPUs, summing to 32 min.", "r²SCAN+U search for the lowest filling of the orbitals, 3 runs (46 atoms, 4 k-points, spin-polarised, light settings): 40 s to 3.3 min each on 4 vCPUs (AMD EPYC), summing to 7.1 min.", "r²SCAN+U relaxation, 2 runs (46 atoms, spin-polarised): 46 s (12 k-points, 9 steps) and 67 s (18 k-points, 11 steps) on 16 vCPUs (AMD EPYC).", "r²SCAN+U single point with band energies, 2 runs (46 atoms, 96 k-points, spin-polarised): 97 s (bands at 51 k-points) and 2.7 min (bands at 104 k-points) on 16 vCPUs (AMD EPYC).", "Together these used 11 vCPU-hours."]}}